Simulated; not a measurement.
{"series": "Ti(CH3)Cl3* → TiCl3* + CH3*, on the clean faces of conductors", "what_changes": "the face", "about": "These values are gathered from the members' own records, and the series may have further members that aren't given here. A pair of members is compared in the methods that have both. The methods disagree on it if two put it in opposite orders, each by more than any stated margin, and it's otherwise too close to tell if one is within that margin. Signs are counted likewise. A percentage is null where the mean size is within the margin. Agreement between methods doesn't show that they're right.", "quantities": [{"quantity": "the reaction's energy, in eV", "methods_and_checks": ["Plane-wave PAW DFT. rev-vdW-DF2 made the structures and vibrations, from starts that learned potentials proposed, and r²SCAN+rVV10, optB88-vdW and RPBE are single points on those structures. optB88-vdW is close kin to rev-vdW-DF2, so their agreement shows little, and RPBE has no dispersion, so it binds large fragments too weakly. A star marks what is adsorbed. Each fragment is alone in its cell on a clean face, where a film that grows is crowded and rough. Energies are electronic, with no zero-point energy unless they say so. Against 9 binding energies of H, O and small molecules on Ru, Rh and Ir, derived from measurements, the mean absolute error was 0.33 eV (29% of the mean size) in rev-vdW-DF2, 0.49 (43%) in r²SCAN+rVV10, 0.33 (29%) in optB88-vdW and 0.29 (25%) in RPBE. In rev-vdW-DF2, all of them were too strong. RPBE's error is mostly that of NH₃ and two alkanes, which it binds too weakly or not at all. In rev-vdW-DF2, 7 differences between them of over 0.2 eV (0.61 on average) were 25% off, and 100% had the right sign. So rev-vdW-DF2 missed our pass mark (0.2 eV and 25%, with differences under 50% off and 85% right in sign). Trends between faces are barely tested. No measured case had a halogen, a precursor or a large ligand, or was on Mo or a compound. In all 26 whole reactions that were checked against tabulated enthalpies (of metal halides, carbonyls and RuO₄), all four methods put the way from the gaseous precursor to the film too far uphill, by a mean 1.6 to 1.9 eV a molecule (47% to 57% of the mean size). Their spread doesn't show this error, and how it's shared among the steps is unknown."], "members": [{"member": "Al₃Ti(110)", "note": "TiCl3* has a moment in r²SCAN+rVV10 that differs from rev-vdW-DF2's by over 2 μB, so that energy may include the slab's own magnetism.", "rev-vdW-DF2": 0.39, "r²SCAN+rVV10": 0.35, "optB88-vdW": 0.35, "RPBE": 0.13}, {"member": "C49-TiSi₂(021)", "note": "Ti(CH3)Cl3* is taken as it lands from the gas, with no full bond from its Ti to the slab. A form with one may be much lower, and may be the one in which it lands on another face. TiCl3* moves an atom of the slab by 1.33 Å, so it doesn't simply lie on the face as that was cut.", "rev-vdW-DF2": -2.0, "r²SCAN+rVV10": -2.16, "optB88-vdW": -1.88, "RPBE": -0.97}, {"member": "C54-TiSi₂(111)", "rev-vdW-DF2": -0.31, "r²SCAN+rVV10": -0.34, "optB88-vdW": -0.28, "RPBE": -0.34}, {"member": "C54-TiSi₂(131)", "rev-vdW-DF2": -0.87, "r²SCAN+rVV10": -1.03, "optB88-vdW": -0.91, "RPBE": -1.11}, {"member": "TiN(100)", "rev-vdW-DF2": 1.02, "r²SCAN+rVV10": 0.95, "optB88-vdW": 0.96, "RPBE": 0.71}, {"member": "Ti₅Si₃(0001)", "note": "Ti(CH3)Cl3* has no spin in r²SCAN+rVV10, which would make the slab a stronger magnet. Its energy includes rev-vdW-DF2's change with spin less the clean slab's, of -0.03 eV. Ti(CH3)Cl3* had the program's warning on its electronic state: unconfirmed state. TiCl3* has no spin in r²SCAN+rVV10, which would make the slab a stronger magnet. Its energy includes rev-vdW-DF2's change with spin less the clean slab's, of -0.03 eV. TiCl3* had the program's warning on its electronic state: changed order, unconfirmed state. CH3* has no spin in r²SCAN+rVV10, which would make the slab a stronger magnet. Its energy includes rev-vdW-DF2's change with spin less the clean slab's, of -0.03 eV. CH3* had the program's warning on its electronic state: unconfirmed state.", "rev-vdW-DF2": -1.97, "r²SCAN+rVV10": -2.03, "optB88-vdW": -1.88, "RPBE": -1.68}, {"member": "γ-TiAl(110)", "note": "TiCl3* has a moment, but r²SCAN+rVV10 would make the whole slab a magnet. So that method ran without spin, and its energy includes rev-vdW-DF2's change with spin, of -0.01 eV. TiCl3* has a moment in RPBE that differs from rev-vdW-DF2's by over 2 μB, so that energy may include the slab's own magnetism.", "rev-vdW-DF2": 0.44, "r²SCAN+rVV10": 0.56, "optB88-vdW": 0.41, "RPBE": 0.17}], "agreement": {"margin": 0.05, "all methods but RPBE": {"on_each_member's_sign": {"agree": 7, "disagree": 0}, "on_each_pair's_order": {"agree": 19, "disagree": 0, "too_close_to_tell": 2}}, "all methods": {"on_each_member's_sign": {"agree": 7, "disagree": 0}, "on_each_pair's_order": {"agree": 18, "disagree": 2, "too_close_to_tell": 1}}, "r²SCAN+rVV10 against rev-vdW-DF2": {"on_each_member's_sign": {"agree": 7, "disagree": 0}, "on_each_pair's_order": {"agree": 19, "disagree": 0, "too_close_to_tell": 2}, "mean_difference": -0.0571, "mean_absolute_difference_as_percent_of_the_mean_size": 9.1, "mean_absolute_difference_in_changes_between_members_as_percent_of_their_mean_size": 7.5}, "optB88-vdW against rev-vdW-DF2": {"on_each_member's_sign": {"agree": 7, "disagree": 0}, "on_each_pair's_order": {"agree": 19, "disagree": 0, "too_close_to_tell": 2}, "mean_difference": 0.01, "mean_absolute_difference_as_percent_of_the_mean_size": 5.9, "mean_absolute_difference_in_changes_between_members_as_percent_of_their_mean_size": 5.7}, "RPBE against rev-vdW-DF2": {"on_each_member's_sign": {"agree": 7, "disagree": 0}, "on_each_pair's_order": {"agree": 18, "disagree": 1, "too_close_to_tell": 2}, "mean_difference": 0.03, "mean_absolute_difference_as_percent_of_the_mean_size": 34.7, "mean_absolute_difference_in_changes_between_members_as_percent_of_their_mean_size": 35.5}}}, {"quantity": "the barrier, as the rise from the reactants to the highest of them, the top and the products, in eV", "methods_and_checks": ["Plane-wave PAW DFT. rev-vdW-DF2 made the structures and vibrations, from starts that learned potentials proposed, and r²SCAN+rVV10, optB88-vdW and RPBE are single points on those structures. optB88-vdW is close kin to rev-vdW-DF2, so their agreement shows little, and RPBE has no dispersion, so it binds large fragments too weakly. A star marks what is adsorbed. Each fragment is alone in its cell on a clean face, where a film that grows is crowded and rough. Energies are electronic, with no zero-point energy unless they say so. Against 15 barriers of small molecules on Ru, Rh, Ir and NiAl, derived from measurements (three are those of functionals that match molecular beams, one of them RPBE), the mean absolute error was 0.41 eV (46% of the mean size) in rev-vdW-DF2, 0.50 (55%) in r²SCAN+rVV10, 0.35 (39%) in optB88-vdW and 0.16 (18%) in RPBE. On average rev-vdW-DF2 put the 7 from the gas 0.56 eV (77%) too low, the 5 splittings on the surface 0.29 eV (31%) too low and the 3 recombinations 0.28 eV (22%) too high. In rev-vdW-DF2, 29 differences between them of over 0.2 eV (0.87 on average) were 58% off, and 86% had the right sign. So rev-vdW-DF2 missed our pass mark (0.2 eV and 25%, with differences under 50% off and 85% right in sign). RPBE met it. Trends between faces are barely tested. No measured case had a halogen, a precursor or a large ligand, or was on Mo or a silicide. In all 26 whole reactions that were checked against tabulated enthalpies (of metal halides, carbonyls and RuO₄), all four methods put the way from the gaseous precursor to the film too far uphill, by a mean 1.6 to 1.9 eV a molecule (47% to 57% of the mean size). Their spread doesn't show this error, and how it's shared among the steps is unknown."]}]}